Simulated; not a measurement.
{"formula": "CaInVF6", "space_group": "P312", "property": "dielectric response", "method": {"name": "r²SCAN+U (U = 1 eV on V) finite displacements for the vibrations and the Born charges, by forces and Berry phases, and HSE06 perturbation theory for the electronic permittivity, at 0 K, in its magnetic order", "program": "dft", "known_error": "In our tests of this method on magnetic insulators in which HSE06 gave a value, most of them with a U, the electronic permittivity was typically 5% from the measured one (12 crystals, whose mean errors reached 10%), and the static one typically 7% (15, many measured at room temperature, whose mean errors reached 21%)."}, "notes": ["Perturbation theory here doesn't take r²SCAN with spin, so the electronic permittivity is HSE06's, on the same structure.", "The indices and the reflectance, at normal incidence, hold well below the gap and above the vibrations, and the polarisability is by Clausius and Mossotti's relation. A single permittivity is a mean over directions, and the single index and the reflectance follow from the mean electronic permittivity. The principal indices are listed lowest first, and the birefringence is their spread.", "Tensors have x along a and y in the plane of a and b, and a Born tensor is that of the atom at its site's listed position, with a row for each direction of the field.", "The listed frequencies are harmonic, at Γ and transverse, with each degenerate set given once. Stability away from Γ wasn't calculated.", "The static permittivity is for a cell that keeps its shape, so it leaves out any part from a piezoelectric strain.", "The remaining notes are on the crystal's structure and ground state.", "In our tests on five chlorides and bromides, the gap in r²SCAN with a U was up to 1.5 eV too narrow. We have tested no fluoride, whose gap may be several eV too narrow.", "r²SCAN+U can choose the wrong magnetic order, or give one to a crystal that really has none."], "caution": "The crystal's structure or ground state is in some doubt; see the notes after the results.", "values": {"static_permittivity": 12.2, "electronic_permittivity": 2.41, "ionic_permittivity": 9.79, "refractive_index": 1.55, "principal_refractive_indices": [1.541, 1.556, 1.556], "birefringence": 0.015, "reflectance_below_the_gap": 0.047, "electronic_polarisability_Å3_per_formula_unit": 12.2, "static_permittivity_tensor": [[9.99, 0, 0], [0, 9.99, 0], [0, 0, 16.6]], "electronic_permittivity_tensor": [[2.42, 0, 0], [0, 2.42, 0], [0, 0, 2.38]], "born_charges_e": [{"site": "Ca", "mean": 2.4, "tensor": [[2.66, 0, 0], [0, 2.66, 0], [0, 0, 1.89]]}, {"site": "In", "mean": 1.76, "tensor": [[1.57, 0, 0], [0, 1.57, 0], [0, 0, 2.13]]}, {"site": "V", "mean": 3.33, "tensor": [[3.38, 0, 0], [0, 3.38, 0], [0, 0, 3.22]]}, {"site": "F", "mean": -1.25, "tensor": [[-1.12, -0.2, 0.07], [-0.23, -1.42, -0.63], [0.02, -0.65, -1.21]]}], "infrared_active_frequencies_cm-1": [49, 53, 76, 98, 155, 196, 242, 278, 286, 318, 353, 447, 475], "permittivity_that_each_adds": [3.54, 3.48, 0.63, 0.03, 0.12, 0.2, 0.28, 0.02, 0.02, 0.11, 0.57, 0.35, 0.45], "other_optical_frequencies_cm-1": [194, 361, 499], "highest_polar_longitudinal_frequency_cm-1": 563}, "structure": {"cell": {"a": 5.712, "c": 5.647}, "sites": [["Ca", "1a", 0, 0, 0], ["In", "1d", "1/3", "2/3", 0.5], ["V", "1e", "2/3", "1/3", 0], ["F", "6l", 0.3732, 0.0576, 0.8089]], "relaxed_in": "r²SCAN+U (U = 1 eV on V)", "starting_structure": "a calculated one from the Alexandria database"}, "ground_state": {"method": "r²SCAN+U", "program": "dft", "energy_above_hull_meV_per_atom": 83, "magnetic_order": "ferromagnetic", "kind_of_order_is_decided_in_this_method": false}, "notes_on_the_results": {"notes": ["Of the 9.79 that the ions add to the mean permittivity, 3.54 comes from the vibration at 49 cm⁻¹ (kinetic energy 46% In, 42% F and 11% V) and 3.48 from that at 53 cm⁻¹ (63% In and 23% F). The polar vibrations' mean frequency, weighted by what each adds and taken over inverse squares, is 58 cm⁻¹.", "The lowest optical vibration's kinetic energy is 46% In, 42% F and 11% V, and the highest one's 100% F.", "For comparison, the crystal was relaxed again and calculated wholly in PBEsol, with a U of 2.4 eV on V. Its volume there is 1.1% smaller. Its gap on the k-mesh is then 1.66 eV. That gives a mean electronic permittivity of 2.65 and a static one of 11.5, with the lowest vibration at 53 cm⁻¹. That relaxation, and any run in PBEsol with phonons or Berry phases, count in this record's times, but not in its values.", "The remaining notes are on the crystal's structure and ground state.", "The magnetic order is undecided, since the lowest states are too close to rank with confidence.", "The gap depends on the order: in r²SCAN+U and on the same k-points, another state, with opposed spins and no net moment, has a gap that is 0.13 eV wider."]}, "run_times": {"this_property": ["r²SCAN+U finite-difference Γ-point phonons with their ground state (9 atoms, 5×5×5 k-mesh, spin-polarised): 7.8 min on 16 vCPUs (Intel Xeon).", "r²SCAN+U single point with Berry-phase polarisation (9 atoms, 5×5×5 k-mesh, spin-polarised): 25 s on 4 vCPUs (Intel Xeon).", "r²SCAN+U single point with Berry-phase polarisation, 9 runs (9 atoms, 5×5×5 k-mesh, spin-polarised): 9 to 33 s each on 16 vCPUs, summing to 3.0 min.", "HSE06 single point (9 atoms, 36 k-points, spin-polarised): 31 s on 16 vCPUs (AMD EPYC).", "HSE06 DFPT permittivity and Born charges with their ground state (9 atoms, 36 k-points, further k-points of its own for the field's response, spin-polarised): 3.2 min on 16 vCPUs (Intel Xeon).", "PBEsol+U single point, 4 runs (9 atoms, 4×4×4 k-mesh, spin-polarised): from 6 s to 8 s (light settings) on 4 vCPUs (AMD EPYC), summing to 30 s.", "PBEsol+U search for the lowest filling of the orbitals, 2 runs (9 atoms, 3×3×3 k-mesh, spin-polarised, light settings): 7 to 14 s each on 4 vCPUs (AMD EPYC).", "PBEsol+U relaxation (9 atoms, 4×4×4 k-mesh, spin-polarised, 6 steps): 15 s on 4 vCPUs (AMD EPYC).", "PBEsol+U relaxation (9 atoms, 7×7×7 k-mesh, spin-polarised, 2 steps): 10 s on 16 vCPUs (AMD EPYC).", "PBEsol+U single point with band energies, 2 runs (9 atoms, 7×7×7 k-mesh, spin-polarised): 23 s (bands at 28 k-points) and 32 s (bands at 74 k-points) on 4 vCPUs (AMD EPYC).", "PBEsol+U DFPT Γ-point phonons, permittivity and Born charges with their ground state (9 atoms, 5×5×5 k-mesh, 6×6×6 k-mesh for the field's response in a reduced basis, 8×8×8 k-mesh for the sum of the electric susceptibility, spin-polarised): 2.5 min on 16 vCPUs (AMD EPYC).", "Together these used 4.7 vCPU-hours."]}}